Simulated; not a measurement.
{"formula": "Gd2ZnTiO6", "space_group": "P2_1/c", "property": "band gap", "method": {"name": "HSE06, without phonons or spin–orbit coupling", "program": "dft"}, "notes": ["HSE06 with spin–orbit coupling isn't set up here for magnets.", "Coordinates of k are in the reciprocal axes of the conventional cell.", "The remaining notes are on the crystal's structure and ground state.", "r²SCAN can choose the wrong magnetic order, or give one to a crystal that really has none."], "values": {"band_gap_eV": 4.8, "gap_type": "direct", "valence_top_at": "zone-boundary point k = (0.5, 0, 0)", "conduction_bottom_at": "zone-boundary point k = (0.5, 0, 0)", "least_direct_gap_eV": 4.8, "band_gap_with_spin_orbit_eV": null}, "measured": ["Measured: band gap 3.8 eV (powder, diffuse reflectance)."], "structure": {"cell": {"a": 5.356, "b": 5.66, "c": 9.328, "beta": 124.57}, "sites": [["Gd", "4e", 0.2311, 0.0666, 0.7484], ["Zn", "2a", 0, 0, 0], ["Ti", "2d", 0.5, 0, 0.5], ["O", "4e", 0.1508, 0.1862, 0.4472], ["O", "4e", 0.2581, 0.7074, 0.4414], ["O", "4e", 0.3662, 0.0382, 0.2576]], "relaxed_in": "r²SCAN", "starting_structure": "a calculated one from the Materials Project"}, "ground_state": {"method": "r²SCAN", "program": "dft", "energy_above_hull_meV_per_atom": 18, "band_gap_eV": 3.47, "magnetic_order": "antiferromagnetic"}, "notes_on_the_results": {"on_the_method": {"known_error": "In our tests on 35 oxides of early transition metals to which it gave over 4 eV, HSE06's gap was always wider than the measured one, mostly an edge of absorption, by 1.0 eV on average."}}, "run_times": {"this_property": ["HSE06 single point with band energies (20 atoms, 24 k-points, bands at 6 k-points, spin-polarised): 2.1 min on 16 vCPUs (Intel Xeon)."]}}